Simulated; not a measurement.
{"formula": "RbLiScF5", "space_group": "C2/c", "property": "orbital make-up of the electronic states", "method": {"name": "r²SCAN, with Löwdin's projections of the states", "program": "our DFT code", "known_error": "In our tests on 61 crystals, our DFT code and VASP agreed within 0.05 eV on a centre and 1 point on a share nine times in ten, but another choice of orbitals often changes a share by 10 to 60% of itself, and typically moves a centre by 0.1 eV, or by 0.3 for an early metal's d and 0.7 for a metal's p."}, "notes": ["Our DFT code projects the states on free atoms' orbitals, made orthogonal by Löwdin's method, and our own script averages over energy, so counts and shares are approximate.", "A shell's centre is the mean energy of the middle 80% of its filled states, over all its element's atoms, and its marks are the means around their 10% and 90% points. Its count includes its share of the bonds, so a formally empty shell has one too.", "What a shell has below the lowest energy that is counted, as in the 2s bands of N, O and F, is left out, so its count can be short.", "Energies are from the valence-band top, and states are counted down to −12 eV, or −17 for Rb 4p. A shell may have gaps between its marks, so its centre is a mean and needn't be a level. Weight in a distant band can pull a mark far out, and the centre too.", "The shares of the highest filled and the lowest empty state are means over any states that are degenerate with them. Those within 0.3 eV can differ, since a flatter band nearby can outweigh that state.", "The rest of the states lies in shells that aren't named, such as most elements' outer s, or in no orbital, as between the atoms. Most metals' empty p shells aren't projected on, so their neighbours' counts and shares take in part of that weight.", "The d shell of Sc is wide enough to take in part of the neighbours' states, so its weight in the filled states can be too high.", "These states are calculated without spin–orbit coupling, which would split Rb 4p.", "The remaining notes are on the crystal's structure and ground state.", "The gap of a halide in r²SCAN is typically 25 to 35% too narrow, by our tests."], "values": {"filled_shells": {"Rb 4p": {"electrons_per_atom": 6.0, "centre_eV": -6.25, "lower_mark_eV": -6.3, "upper_mark_eV": -5.7}, "Sc 3d": {"electrons_per_atom": 1.0, "centre_eV": -1.82, "lower_mark_eV": -2.9, "upper_mark_eV": -0.8}, "F 2p": {"electrons_per_atom": 5.7, "centre_eV": -1.03, "lower_mark_eV": -2.2, "upper_mark_eV": -0.2}}, "shares_within_0.3_eV_of_the_valence_band_top_percent": {"F 2p": 98, "the rest": 2}, "shares_within_0.3_eV_of_the_conduction_band_bottom_percent": {"Sc 3d": 92, "F 2p": 6, "the rest": 2}, "shares_of_the_highest_filled_state_percent": {"F 2p": 99, "the rest": 1}, "shares_of_the_lowest_empty_state_percent": {"Sc 3d": 93, "F 2p": 5, "the rest": 2}}, "structure": {"cell": {"a": 7.265, "b": 9.738, "c": 7.812, "beta": 113.94}, "sites": [["Rb", "4e", 0, 0.3359, 0.25], ["Li", "4e", 0, 0.6908, 0.25], ["Sc", "4a", 0, 0, 0], ["F", "4e", 0, 0.0562, 0.25], ["F", "8f", 0.0855, 0.1911, 0.6007], ["F", "8f", 0.2135, 0.431, 0.9026]], "relaxed_in": "r²SCAN", "starting_structure": "a calculated one from the Alexandria database"}, "ground_state": {"method": "r²SCAN", "program": "our DFT code", "energy_above_hull_meV_per_atom": 28, "magnetic_order": "none"}, "notes_on_the_results": {"notes": ["The highest energy at which Rb 4p holds most of the states is −6.13 eV, and the next band begins 2.70 eV above that."]}, "run_times": {"this_property": ["Our DFT code, r²SCAN single point with density of states (16 atoms, 100 k-points, 800-point k-mesh for the density of states): 31 s on 16 vCPUs (Intel Xeon)."]}}